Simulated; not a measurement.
{"formula": "Rb3MnGe2Br9", "space_group": "P-3m1", "property": "refractive index and optical absorption", "method": {"name": "r²SCAN+U+rVV10 by independent particles, moved to HSE06's gap, without excitons, local fields, phonons or spin–orbit coupling", "program": "dft", "known_error": "We have no test on magnets, and in our tests on 54 other crystals with direct gaps over 1.2 eV, it missed the refractive index measured below the gap by 3% on average."}, "notes": ["In a magnet one shift for all transitions is crude, and those within an ion's own shell, which colour many such crystals, are missing.", "The onsets share the error of HSE06's gap. We have no test on such magnets, and in our tests on 44 magnetic insulators of 3d metals HSE06 missed the measured gap by 0.7 eV on average.", "The remaining notes are on the crystal's structure and ground state.", "In our tests on five chlorides and bromides, the gap in r²SCAN with a U was up to 1.5 eV too narrow.", "r²SCAN+U+rVV10 can choose the wrong magnetic order, or give one to a crystal that really has none."], "values": {"refractive_index_at_long_wavelengths": 2.2, "electronic_permittivity": 4.85, "refractive_index_at_589_nm": 2.44, "refractive_index_at_589_nm_by_polarisation": {"across c": 2.43, "along c": 2.45}, "birefringence_at_long_wavelengths": 0.001, "birefringence_at_589_nm": 0.018, "abbe_number": null, "onset_of_direct_absorption_at_1_per_μm_eV": 2.56, "onset_above_band_gap_eV": 0.16, "onset_of_direct_absorption_at_10_per_μm_eV": 2.97, "direct_absorption_at_589_nm_per_μm": 0, "efficiency_of_an_ideal_solar_cell_0.5_μm_thick_by_direct_absorption_percent": 10.4}, "structure": {"cell": {"a": 7.665, "c": 9.388}, "sites": [["Rb", "1a", 0, 0, 0], ["Rb", "2d", "1/3", "2/3", 0.3387], ["Mn", "1b", 0, 0, 0.5], ["Ge", "2d", "1/3", "2/3", 0.8324], ["Br", "3e", 0.5, 0, 0], ["Br", "6i", 0.1635, 0.8365, 0.6633]], "relaxed_in": "r²SCAN+U+rVV10 (U = 1.7 eV on Mn)", "starting_structure": "a calculated one from the Alexandria database"}, "ground_state": {"method": "r²SCAN+U+rVV10", "program": "dft", "energy_above_hull_meV_per_atom": 33, "magnetic_order": "antiferromagnetic"}, "notes_on_the_results": {"notes": ["Every transition is moved up by 0.41 eV, which makes the least direct gap 2.55 eV, as in HSE06. The band gap in HSE06 is 2.39 eV, and without phonons nothing is absorbed between the two.", "The transition across r²SCAN+U+rVV10's least direct gap is allowed: its Kane energy 2|p|²/m is 2.65 eV, as a mean over polarisations (0.00 across c and 7.9 along c).", "The polarisations' onsets lie close together: their spread, from where one reaches 1 per μm to where all do, is 0.07 eV.", "Up to 10 eV, the mean ε₂, smoothed by 0.1 eV, has peaks of 6.5 at 3.5 eV, 3.6 at 5.8 eV and 5.2 at 8.6 eV.", "The mean index rises by 0.3862 from 656 to 486 nm, for an Abbe number of 3.7, which doesn't count, since the crystal absorbs at or near those wavelengths.", "Sunlight (AM1.5G) offers 7.6 mA/cm² above the band gap of 2.39 eV, of which a film 500 nm thick on a mirror, with no reflection at its front, absorbs 5.4 by direct transitions. With only the radiative loss of a perfect absorber with that gap, a film's efficiency would be 10.4%."]}, "run_times": {"this_property": ["HSE06 single point with band energies (30 atoms, 9 k-points, bands at 6 k-points, spin-polarised): 3.6 min on 32 vCPUs (Intel Xeon).", "PBEsol+U single point (30 atoms, 4 k-points, spin-polarised): 14 s on 4 vCPUs (Intel Xeon).", "HSE06 single point (30 atoms, 9 k-points, spin-polarised): 57 s on 32 vCPUs (Intel Xeon).", "r²SCAN+U+rVV10 single point with independent-particle optics (30 atoms, 50 k-points, 308 bands, k·p interpolation between the k-points, spin-polarised): 4.4 min on 16 vCPUs (Intel Xeon).", "r²SCAN+U+rVV10 single point with independent-particle optics (30 atoms, 50 k-points, 1 k-point for the optics, 68 empty bands, spin-polarised): 71 s on 16 vCPUs (Intel Xeon).", "Together these used 3.9 vCPU-hours."]}}